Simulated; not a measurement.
{"formula": "BeGa2Te4", "space_group": "I-4", "property": "relaxed structure and formation energy", "method": {"name": "r²SCAN+rVV10", "program": "dft"}, "notes": ["A learned potential took the relaxation's first steps, and DFT finished it. No distortion of lower symmetry was looked for, except any that an order of spins or orbitals brings, so the crystal may be unstable against one.", "The values with spin–orbit coupling rest on a further run, with no atom moved. All the others leave it out.", "The hull is built from a list of measured and predicted phases of these elements, in the same method. Most of those were relaxed by a learned potential and then loosely by DFT, which in a few left the potential's cell as it was.", "A label such as Ga1 counts that element's sites, in the structure's order.", "The formation energy is relative to hcp Be, α-Ga and trigonal Te.", "Our list of phases has no other structure of this formula, so none was compared.", "Without spin–orbit coupling, a narrow gap in r²SCAN+rVV10 of a compound of Sb, Te, Hg or Tl can be too wide as well as too narrow.", "With spin–orbit coupling a gap in r²SCAN+rVV10 is usually too narrow, so it needn't be nearer the real one than the gap without."], "values": {"formation_energy_eV_per_atom": -0.412, "energy_above_hull_meV_per_atom": 0, "cohesive_energy_eV_per_atom": 3.26, "band_gap_eV": 1.16, "gap_is_direct": false, "least_direct_gap_eV": 1.47, "density_g_per_cm3": 5.52, "volume_Å3_per_atom": 28.32, "magnetic_order": "none", "formation_energy_with_spin_orbit_eV_per_atom": -0.404, "band_gap_with_spin_orbit_eV": 0.89, "least_direct_gap_with_spin_orbit_eV": 1.19, "dimensions_of_bonding": 3, "is_polar": false, "nearest_neighbours_Å": {"Be–Te": 2.47, "Ga–Te": 2.63}, "neighbours": {"Be": "4 Te at 2.47 Å [BeTe₄ tetrahedron, angles 105 to 112°]", "Ga1": "4 Te at 2.64 Å [GaTe₄ tetrahedron]", "Ga2": "4 Te at 2.63 Å [GaTe₄ tetrahedron, angles 107 to 114°]", "Te": "1 Be at 2.47 Å and 2 Ga at 2.63 and 2.64 Å"}, "lowest_mixture_of_other_formulas": [{"formula": "Ga2Te3", "space_group": "Cc", "share_of_atoms": 0.714, "formation_energy_eV_per_atom": -0.382, "structure_is_from": "the Materials Project"}, {"formula": "BeTe", "space_group": "F-43m", "share_of_atoms": 0.286, "formation_energy_eV_per_atom": -0.461, "structure_is_from": "the Materials Project"}], "energy_above_that_mixture_meV_per_atom": -8}, "structure": {"cell": {"a": 5.818, "c": 11.711}, "sites": [["Be", "2a", 0, 0, 0], ["Ga", "2b", 0, 0, 0.5], ["Ga", "2c", 0, 0.5, 0.25], ["Te", "8g", 0.2196, 0.2551, 0.8719]], "relaxed_in": "r²SCAN+rVV10", "before_relaxation": {"source": "a calculated one, made by putting other elements into a structure from the Materials Project or the Crystallography Open Database and relaxing it with the learned potential PET-OMat", "space_group": "I-4", "cell": {"a": 5.892, "c": 11.896}, "sites": [["Be", "2a", 0, 0, 0], ["Ga", "2b", 0, 0, 0.5], ["Ga", "2c", 0, 0.5, 0.25], ["Te", "8g", 0.2167, 0.2533, 0.8727]]}}, "notes_on_the_results": {"notes": ["Through its 4 Te, Be shares corners with 8 Ga. Through its 4 Te, each Ga shares corners with 4 Be and 4 Ga (Ga–Te–Ga 103°).", "The relaxed crystal is itself among the listed phases, one built by analogy with a form of ZnGa₂Te₄.", "No moments survive from a start with parallel spins.", "The band gap is indirect, from Γ to a point near k = (0, 0, 0.93). The least direct gap lies at Γ. Here k is in the reciprocal axes of the conventional cell."], "on_the_method": {"known_error": "On compounds with a large volume per atom in our tests, it missed measured formation enthalpies by 0.06 eV per atom and volumes by 1.7% on average. Its competing phases and elements may have used any of our builds. Put on one zero, their energies agreed within 0.13 meV per atom in nine of ten, but about one magnetic run in fifty ended in another state."}}, "run_times": {"relaxation_and_ground_state": ["r²SCAN+rVV10 single point, 3 runs (7 atoms): from 9 s (200 k-points) to 10 s (4×4×4 k-mesh, spin-polarised) on 4 vCPUs, summing to 28 s.", "r²SCAN+rVV10 relaxation (7 atoms, 4×4×4 k-mesh, 5 steps): 25 s on 4 vCPUs (Intel Xeon Platinum 8259CL).", "r²SCAN+rVV10 single point with band energies, 2 runs (7 atoms, 4×4×4 k-mesh): 10 s (bands at 62 k-points) and 23 s (bands at 37 k-points) on 4 vCPUs.", "r²SCAN+rVV10+SOC single point with band energies (7 atoms, 32 k-points, bands at 9 k-points): 16 s on 4 vCPUs (Intel Xeon 6975P-C).", "r²SCAN+rVV10+SOC single point with band energies (7 atoms, 32 k-points, with a search for the band edges over many further k-points): 8 s on 16 vCPUs (AMD EPYC).", "Together these used 8.9 vCPU-minutes."]}}